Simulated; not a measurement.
{"formula": "V2O(PO4)", "space_group": "I4_1/amd", "property": "phonon spectrum", "method": {"name": "harmonic phonons by finite displacements in r²SCAN+U", "program": "Our DFT code for the forces and phonopy 4.13 for the interpolation, with our own scripts for the force constants and sums", "known_error": "In our tests of r²SCAN, 11 of 136 crystals with a measured structure had an imaginary mode, and in 7 crystals whose lowest mode was at 20i to 73i cm⁻¹, VASP's lay within 9 cm⁻¹ of it."}, "notes": ["The force constants are from frozen waves at 4 distinct wavevectors, on a superlattice that is at least 10 Å across. The softest waves were calculated again with more k-points.", "The electrons are smeared by 0.15 eV, which weakens any anomaly that comes from the Fermi surface.", "The zone's boundary is listed only where a wave doubles the cell.", "r²SCAN can invent an imaginary mode in a magnetic metal: in our test it gave a stable ferromagnet (hcp Co) a large one, in two programs.", "The k-points can move a metal's low modes far: in our tests a denser mesh raised one by half in one metal, and made a large imaginary one real in another.", "The dispersion's lines are in the reciprocal axes of the conventional cell, and run from Γ up to the wave that doubles the primitive cell. A point with * is interpolated, which is least sure for the lowest branches, and can make a real mode imaginary.", "A negative frequency is an imaginary one.", "Wavevectors q are in the reciprocal axes of the conventional cell.", "The remaining notes are on the crystal's structure and ground state.", "r²SCAN+U can choose the wrong magnetic order, or give one to a crystal that really has none."], "caution": "Some of these results are doubtful; see the notes after them.", "values": {"has_imaginary_modes": true, "most_imaginary_frequency_cm-1": -51, "most_imaginary_at": "Γ", "highest_frequency_cm-1": 1087, "optical_frequencies_at_gamma_cm-1": [-51, 98, 98, 140, 140, 200, 202, 202, 215, 249, 249, 250, 263, 279, 279, 299, 317, 331, 338, 338, 338, 363, 363, 373, 406, 419, 419, 509, 527, 536, 548, 554, 555, 609, 609, 626, 626, 1016, 1031, 1037, 1044, 1051, 1051, 1059, 1059], "frequencies_at_zone_boundary_cm-1": {"q = (1/2, 0, 1/2)": [99, 104, 110, 144, 146, 154, 183, 185, 197, 200, 213, 236, 241, 259, 259, 277, 286, 301, 331, 336, 342, 345, 352, 354, 354, 369, 371, 372, 397, 404, 521, 524, 526, 551, 554, 560, 606, 622, 625, 632, 1016, 1022, 1030, 1039, 1054, 1056, 1059, 1087], "q = (0, 0, 1)": [100, 100, 103, 103, 140, 140, 141, 141, 197, 197, 233, 233, 236, 236, 249, 249, 278, 278, 305, 305, 324, 324, 347, 347, 358, 358, 386, 386, 394, 394, 524, 524, 537, 537, 555, 555, 604, 604, 630, 630, 1032, 1032, 1036, 1036, 1053, 1053, 1057, 1057], "q = (1/2, 1/2, 0)": [147, 147, 160, 160, 188, 188, 207, 207, 224, 224, 234, 234, 255, 255, 261, 261, 308, 308, 328, 328, 330, 330, 346, 346, 366, 366, 379, 379, 397, 397, 532, 532, 539, 539, 552, 552, 619, 619, 623, 623, 1013, 1013, 1029, 1029, 1068, 1068, 1071, 1071]}, "dispersion_cm-1": {"(ζ, 0, 0)": {"ζ = 0": [-51, 0, 0, 0, 98, 98, 140, 140, 200, 202, 202, 215, 249, 249, 250, 263, 279, 279, 299, 317, 331, 338, 338, 338, 363, 363, 373, 406, 419, 419, 509, 527, 536, 548, 554, 555, 609, 609, 626, 626, 1016, 1031, 1037, 1044, 1051, 1051, 1059, 1059], "ζ = 1/2*": [105, 109, 118, 134, 144, 150, 183, 187, 190, 196, 217, 232, 242, 253, 273, 281, 287, 308, 315, 327, 343, 348, 350, 353, 365, 368, 369, 377, 397, 402, 521, 525, 526, 551, 552, 561, 606, 621, 625, 632, 1016, 1022, 1030, 1039, 1054, 1056, 1059, 1087], "ζ = 1": [100, 100, 103, 103, 140, 140, 141, 141, 197, 197, 233, 233, 236, 236, 249, 249, 278, 278, 305, 305, 324, 324, 347, 347, 358, 358, 386, 386, 394, 394, 524, 524, 537, 537, 555, 555, 604, 604, 630, 630, 1032, 1032, 1036, 1036, 1053, 1053, 1057, 1057]}, "(ζ, ζ, 0)": {"ζ = 0": [-51, 0, 0, 0, 98, 98, 140, 140, 200, 202, 202, 215, 249, 249, 250, 263, 279, 279, 299, 317, 331, 338, 338, 338, 363, 363, 373, 406, 419, 419, 509, 527, 536, 548, 554, 555, 609, 609, 626, 626, 1016, 1031, 1037, 1044, 1051, 1051, 1059, 1059], "ζ = 1/4*": [98, 108, 130, 136, 156, 162, 165, 185, 187, 192, 228, 238, 246, 250, 256, 260, 295, 299, 305, 332, 339, 343, 346, 347, 365, 367, 368, 378, 407, 418, 522, 524, 528, 547, 548, 556, 619, 619, 621, 628, 1018, 1023, 1028, 1034, 1060, 1061, 1067, 1069], "ζ = 1/2": [147, 147, 160, 160, 188, 188, 207, 207, 224, 224, 234, 234, 255, 255, 261, 261, 308, 308, 328, 328, 330, 330, 346, 346, 366, 366, 379, 379, 397, 397, 532, 532, 539, 539, 552, 552, 619, 619, 623, 623, 1013, 1013, 1029, 1029, 1068, 1068, 1071, 1071]}, "(0, 0, ζ)": {"ζ = 0": [-51, 0, 0, 0, 98, 98, 140, 140, 200, 202, 202, 215, 249, 249, 250, 263, 279, 279, 299, 317, 331, 338, 338, 338, 363, 363, 373, 406, 419, 419, 509, 527, 536, 548, 554, 555, 609, 609, 626, 626, 1016, 1031, 1037, 1044, 1051, 1051, 1059, 1059], "ζ = 1/2*": [66, 66, 81, 102, 102, 133, 139, 139, 176, 199, 199, 221, 253, 253, 253, 263, 263, 277, 307, 315, 327, 340, 340, 340, 366, 367, 367, 388, 411, 411, 514, 529, 533, 546, 553, 555, 606, 606, 629, 629, 1022, 1032, 1036, 1042, 1052, 1052, 1058, 1058], "ζ = 1": [100, 100, 103, 103, 140, 140, 141, 141, 197, 197, 233, 233, 236, 236, 249, 249, 278, 278, 305, 305, 324, 324, 347, 347, 358, 358, 386, 386, 394, 394, 524, 524, 537, 537, 555, 555, 604, 604, 630, 630, 1032, 1032, 1036, 1036, 1053, 1053, 1057, 1057]}}, "density_of_states": {"bin_width_cm-1": 100, "percent_of_modes": [1, 17, 18, 24, 2, 12, 8, 0, 0, 0, 17], "percent_imaginary": "<0.1"}, "mean_frequency_cm-1": null, "zero_point_energy_meV_per_atom": null, "vibrational_entropy_J_per_K_mol_atoms": null, "isochoric_heat_capacity_J_per_K_mol_atoms": null}, "structure": {"origin_choice": 2, "cell": {"a": 5.402, "c": 12.374}, "sites": [["V", "8c", 0, 0, 0], ["P", "4b", 0, 0.25, 0.375], ["O", "4a", 0, 0.75, 0.125], ["O", "16h", 0, 0.0118, 0.3076]], "relaxed_in": "r²SCAN+U (U = 1 eV on V)", "starting_structure": "a calculated one from the Materials Project"}, "ground_state": {"method": "r²SCAN+U", "program": "our DFT code", "energy_above_hull_meV_per_atom": 0, "magnetic_order": "ferromagnetic"}, "notes_on_the_results": {"notes": ["There are imaginary modes at 1 of the 4 wavevectors that were calculated. The lowest calculated mode is 51i cm⁻¹ at Γ. It has 77% of its kinetic energy on V and 18% on O. So the crystal, as calculated, would distort at 0 K, unless zero-point motion prevents it. Heat can make such a structure stable, which harmonic phonons can't show.", "The sums over the modes don't count as values, since they need every mode to be real. With every imaginary mode taken as a real one of the same size, the sums over the zone give a mean frequency of 458 cm⁻¹, a zero-point energy of 85.2 meV per atom, and at 298 K an entropy of 15.6 and a heat capacity of 17.0 J/(K·mol of atoms). The lowest gap in the spectrum runs from 421 to 509 cm⁻¹.", "It's calculated as a metal, without LO–TO splitting, so if the real crystal has a gap, the top of each band of modes may be too low.", "The forces are those of its calculated ferromagnetic order at 0 K.", "The remaining notes are on the crystal's structure and ground state.", "The crystal comes out as a metal with its U, which suits insulators: a U favours moments, and an order of charges or orbitals that would open a gap can be missed."]}, "run_times": {"this_property": ["Our DFT code, r²SCAN+U single point, 53 runs (spin-polarised): from 13 s (16 atoms, 512 k-points) to 5.9 min (16 atoms, 1,152 k-points) on 16 vCPUs, summing to 2.0 h.", "phonopy, phonon spectrum and thermal properties from given force constants (16 atoms): 3 s on 4 vCPUs (Intel Xeon).", "phonopy, phonon density of states from given force constants (16 atoms): 2 s on 4 vCPUs (Intel Xeon).", "phonopy, phonon dispersion from given force constants (16 atoms): 1 s on 4 vCPUs (Intel Xeon).", "Together these used 32 vCPU-hours."]}}